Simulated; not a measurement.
{"film": "amorphous In–Zn oxide (In:Zn = 2:1)", "defect": "an oxygen vacancy", "method": "Plane-wave PAW DFT in VASP 6.6.1, with the potentials In_d, Ga_d_GW, Zn, O and H, at 450 eV, in a periodic amorphous cell of about 72 metal atoms, made self-consistent at the one k-point (¼, ¼, ¼). Each run begins with a rough one in PBEsol, which in a charged cell gives a BRMIX warning, as it starts from neutral atoms. Every run is a single point at a structure that r²SCAN relaxed in our DFT code, in a cell that a learned potential had quenched. A defect's structure is a minimum from a search about one site. It needn't be the lowest there, nor its charge the stable one. The cell has one defect for about 100 O, and a uniform background cancels any charge. Its O are matched to the perfect film's by the least movement, which also names any vacant site, and a distance from the defect is from the nearest of that site and its H. r²SCAN and LAK are meta-GGAs, and HSE06 is a screened hybrid. A shift is a core electron's binding energy, as XPS sees it, less its element's mean in the perfect cell. An initial-state shift has no hole, and is that of the depth of r²SCAN's 1s level, for the metals too. A shift with the hole comes from the cost in total energy of taking an electron from one atom's O 1s, In 3d, Ga 2p or Zn 2p shell and out of the cell, while the valence electrons relax, without spin, and the atoms and the other core electrons are held. That cost less the 1s level's depth is set against its mean over eight O, or two atoms of that metal, drawn at random from the perfect cell, and the difference is added to the initial-state shift. A defect's cell is aligned with the perfect one on the levels of the half of the atoms that lie furthest from the defect. The atoms described are any hydroxyl's O, the nearest metal to any H on metal and, where electrons are trapped, the nearby metal or pair of metals whose spheres gain most s electrons in r²SCAN. Beside an H, those must also match the metals that hold the electrons in our DFT code. If that leaves no O or no metal, the most changed one is added, which is that within 4 Å whose 1s level the defect moves most, up or down. In, Ga and Zn count as bonded to O within 2.65, 2.35 and 2.5 Å, and to H within 2.45, 2.2 and 2.25, and H to O within 1.3.", "film's_making": "The film is modelled by 8 cubic, periodic and stoichiometric cells of 168 atoms, with no surface and no hydrogen of their own. A learned potential cooled each from a melt, at 30 K/ps from 1,900 to 700 K, at no pressure. Most compositions were cooled more slowly, but those like this one then tend to crystallise. r²SCAN relaxed the cells to zero pressure, though a cube keeps a shear stress of about 1 GPa, and aged them: it put a vacancy (neutral, and +2) or a proton at each O, or a hydride beside each metal atom, relaxed, undid that and relaxed again, and kept any form that was over 0.04 eV lower with no O–O or metal–metal bond. A wider search can still find lower ones. A sputtered or ALD film isn't made so, and its structure may differ.", "known_errors": "An initial-state shift can have the wrong sign beside a defect: in our first 450 or so defects, r²SCAN's hole added 0.4 to 1.0 eV at a hydroxyl, and took 0.3 to 1.0 eV from a metal with trapped electrons, 0.2 ± 0.1 from a hydride's metal and 0.1 ± 0.2 from an O beside a vacancy. Beside a charged defect that was alone, with no free carriers, the shifts would be roughly 0.2 eV higher for each positive charge and lower for each negative one, which can be 100% of them, and that isn't added. The few drawn atoms leave the zero of the shifts with a hole unsure by about 0.04 eV, or 8% of a shift of 0.5 eV. In five defects' cells, a cutoff of 600 eV or four k-points moved r²SCAN's shifts by at most 0.01 eV, or 2% of their mean size. Between gases, such shifts were within about 5% of those of PySCF with all electrons, though each metal had only two or three gases. No larger cell was tried, and no second code has repeated a film.", "lab_check": "Against hydroxyls' measured O 1s shifts in eight crystalline hydroxides and oxyhydroxides, r²SCAN's were 14% (0.16 eV) off on average, mostly too small, which passes our bar of 25%. LAK's and HSE06's were 12% off. In amorphous InGaZnO₄, ZnGa₂O₄ and ZnAl₂O₄, seven separations of O 1s from a metal's line, less the same in that metal's own oxide, were 92% (0.23 eV) off in r²SCAN, which misses that bar, though the sources themselves scatter by 0.1 to 0.3 eV. The shifts of metal–metal bonds in GaSe and InSe had the right sign and were 33% too small, but are too few for a test. No shift at a vacancy or a hydride was checked.", "series": "XPS shifts: oxygen vacancies in amorphous In–Zn oxide (In:Zn = 2:1)", "cell": {"name": "cell 8, site 97", "atoms_with_no_defect": "In48 Zn24 O96", "side_Å": 13.08, "film's_density_g/cm³": 6.48}, "charge": "0", "metals_about_the_vacant_site_in_the_perfect_film": "In3", "atoms_within_4_Å_of_the_defect_or_described_below,_by_their_numbers_in_this_cell,_xyz_in_Å": "the vacant site: 0.00 0.00 0.00; In 32: 0.85 -0.40 -0.95; In 25: -0.43 1.17 1.09; O 110: -0.64 -0.51 2.62; O 92: 0.30 -2.77 -0.36; O 145: 2.68 -1.08 0.02; O 163: 0.19 -1.25 -2.72; O 159: -2.44 1.67 0.59; O 100: 1.65 1.14 -2.36; O 98: 1.55 1.39 2.34; O 120: 0.29 3.13 0.20; O 102: -2.62 -0.12 -2.01; In 29: -1.23 -2.89 1.20; Zn 49: 1.52 2.80 -1.43; O 164: -2.96 -1.77 0.63; In 36: 3.23 0.49 1.31; O 74: 2.85 2.21 0.13; Zn 65: -3.45 0.08 1.20; Zn 70: -1.29 -0.38 -3.50; Zn 66: -3.01 -2.05 -1.30", "about_this_form": ["This form is a minimum in r²SCAN, but not in HSE06. Relaxing it in HSE06 in our DFT code led to another structure, with a move of 0.6 Å and a formation energy about 0.1 eV lower. All values here, HSE06's included, are at r²SCAN's structure.", "In r²SCAN this form's highest filled level lies over the conduction edge or within 0.3 eV of it, so in a larger cell the band may take its electrons.", "The film doesn't go back once this defect is undone, so its changes include a lasting rearrangement."], "atoms": [{"line": "O 1s of atom 100", "is": "the most changed O within 4 Å", "neighbours_(and_how_many_O_each_metal_has)": "Zn at 1.91 Å (5 O), Zn at 1.92 Å (4 O), In at 2.24 Å (4 O)", "from_the_defect_Å": 3.1, "in_the_perfect_film": "Zn at 1.95 Å (4 O), Zn at 2.02 Å (5 O), In at 2.18 Å (5 O), In at 2.44 Å (6 O)", "moved_from_there_Å": 0.36, "initial-state_shift_in_r²SCAN_eV": -0.61, "of_which_the_change_from_the_perfect_film_eV": -0.73, "shift_with_the_hole_eV": {"r²SCAN": -0.92, "LAK": -0.95, "HSE06": -1.03}}, {"line": "In 3d of atom 32", "is": "a metal with a share of the trapped electrons", "neighbours": "O at 2.08, 2.18, 2.24 and 2.50 Å; nearest metal In at 2.88 Å", "from_the_defect_Å": 1.33, "in_the_perfect_film": "O at 2.05, 2.05, 2.06, 2.18 and 2.34 Å; nearest metal Zn at 3.27 Å", "moved_from_there_Å": 0.7, "s_electrons_gained_in_r²SCAN": 0.12, "initial-state_shift_in_r²SCAN_eV": -0.11, "of_which_the_change_from_the_perfect_film_eV": 0.13, "shift_with_the_hole_eV": {"r²SCAN": -0.78, "LAK": -0.85, "HSE06": -0.9}}, {"line": "In 3d of atom 25", "is": "a metal with a share of the trapped electrons", "neighbours": "O at 2.13, 2.27, 2.28, 2.34 and 2.43 Å; nearest metal In at 2.88 Å", "from_the_defect_Å": 1.66, "in_the_perfect_film": "O at 2.04, 2.11, 2.18, 2.24, 2.27 and 2.48 Å; nearest metal In at 3.10 Å", "moved_from_there_Å": 0.41, "s_electrons_gained_in_r²SCAN": 0.08, "initial-state_shift_in_r²SCAN_eV": 0.04, "of_which_the_change_from_the_perfect_film_eV": 0.12, "shift_with_the_hole_eV": {"r²SCAN": -0.56, "LAK": -0.62, "HSE06": -0.68}}], "other_atoms_within_4_Å": {"columns": "the atom (and its neighbours), its distance from the defect in Å, its initial-state shift in r²SCAN, and the change in that from the perfect film, in eV", "rows": ["O 110 (In3, was In4) 2.74 -0.60 -0.38", "O 92 (In4) 2.81 -0.28 -0.22", "O 145 (In3) 2.89 0.10 -0.01", "O 163 (In2Zn, was In2Zn2) 3.01 -0.41 -0.28", "O 159 (In2Zn, was In3Zn) 3.01 -0.11 -0.30", "O 98 (In4) 3.13 -0.04 -0.23", "O 120 (In2Zn2) 3.15 -0.24 -0.41", "O 102 (In2Zn2) 3.30 0.17 -0.12", "In 29 (5 O) 3.36 -0.17 -0.03", "Zn 49 (5 O, was 4 O) 3.49 0.10 -0.53", "O 164 (InZn3) 3.51 0.36 -0.09", "In 36 (5 O) 3.52 0.07 -0.13", "O 74 (In3Zn) 3.61 -0.37 -0.33", "Zn 65 (4 O) 3.65 0.07 -0.24", "Zn 70 (4 O) 3.75 -0.06 -0.04", "Zn 66 (4 O) 3.86 0.29 0.02"]}, "initial-state_shifts_in_r²SCAN_of_the_cell's_95_O": {"mean_change_from_the_perfect_film_of_the_11_within_4_Å_eV": -0.28, "greatest_eV": {"here": 0.72, "at_the_same_sites_in_the_perfect_film": 0.82}, "number_over_+0.8_eV": {"here": 0, "at_the_same_sites_in_the_perfect_film": 1}}, "mean_seconds_for_one_hole_on_16_vCPUs,_with_the_last_two_starting_from_r²SCAN's_orbitals": {"the start in PBEsol": 217, "r²SCAN": 508, "LAK": 565, "HSE06": 2140}, "run_times": ["r²SCAN ground state, with core levels and field gradients, in VASP, 2 runs (167 to 168 atoms): 753 to 849 s each on 16 vCPUs (AMD EPYC, Intel Xeon).", "single points with a core hole in r²SCAN, then LAK, then HSE06, in VASP, 3 runs (167 atoms): 3,237 to 3,692 s each on 16 vCPUs (AMD EPYC, Intel Xeon).", "LAK ground state, with core levels and field gradients, in VASP (167 atoms): 896 s on 16 vCPUs (AMD EPYC).", "HSE06 ground state, with core levels and field gradients, in VASP (167 atoms): 2,569 s on 16 vCPUs (Intel Xeon)."]}